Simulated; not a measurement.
{"formula": "Ta3WRu2", "space_group": "P4/mmm", "property": "relaxed structure and formation energy", "method": {"name": "r²SCAN", "program": "dft", "known_error": "On alloys and other crystals with few anions or none in our tests, it missed measured formation enthalpies by 0.05 eV per atom and volumes by 1.5% on average. Its competing phases and elements may have used any of our builds. Put on one zero, their energies agreed within 0.13 meV per atom in nine of ten, but about one magnetic run in fifty ended in another state."}, "notes": ["A learned potential took the relaxation's first steps, and DFT finished it. No distortion of lower symmetry was looked for, except any that an order of spins or orbitals brings, so the crystal may be unstable against one.", "The values with spin–orbit coupling rest on a further run, with no atom moved and the spins started along c. All the others leave it out.", "The hull is built from a list of measured and predicted phases of these elements, in the same method. Most of those were relaxed by a learned potential and then loosely by DFT, which in a few left the potential's cell as it was.", "In our tests the cohesive energies of 22 transition metals missed by 0.4 eV per atom on average, and a compound carries its elements' errors in proportion.", "The states at the Fermi level are averaged over about 0.1 eV.", "A label such as Ta1 counts that element's sites, in the structure's order.", "The formation energy is relative to bcc Ta, bcc W and hcp Ru."], "caution": "Some of these results are doubtful; see the notes after them.", "structure": {"cell": {"a": 3.19, "c": 9.497}, "sites": [["Ta", "1a", 0, 0, 0], ["Ta", "2g", 0, 0, 0.3353], ["W", "1d", 0.5, 0.5, 0.5], ["Ru", "2h", 0.5, 0.5, 0.1606]], "relaxed_in": "r²SCAN", "before_relaxation": {"source": "a calculated one from the Alexandria database", "space_group": "P4/mmm", "cell": {"a": 3.209, "c": 9.544}, "sites": [["Ta", "1a", 0, 0, 0], ["Ta", "2g", 0, 0, 0.335], ["W", "1d", 0.5, 0.5, 0.5], ["Ru", "2h", 0.5, 0.5, 0.1607]]}}, "values": {"formation_energy_eV_per_atom": -0.334, "energy_above_hull_meV_per_atom": 27, "cohesive_energy_eV_per_atom": 7.74, "band_gap_eV": 0.0, "states_at_fermi_level_per_eV_per_atom": 0.54, "unenhanced_sommerfeld_coefficient_mJ_per_K2_per_mol_of_atoms": 1.28, "density_g_per_cm3": 15.96, "volume_Å3_per_atom": 16.1, "magnetic_order": "ferromagnetic", "kind_of_order_is_decided_in_this_method": false, "net_moment_μB_per_formula_unit": 0.31, "formation_energy_with_spin_orbit_eV_per_atom": -0.34, "band_gap_with_spin_orbit_eV": 0.0, "states_at_fermi_level_with_spin_orbit_per_eV_per_atom": 0.57, "dimensions_of_bonding": 3, "is_polar": false, "nearest_neighbours_Å": {"Ta–Ru": 2.72, "Ta–W": 2.74}, "neighbours": {"Ta1": "8 Ru at 2.72 Å and 6 Ta (2 at 3.18 and 4 at 3.19 Å)", "Ta2": "4 W at 2.74 Å, 4 Ru at 2.80 Å and 6 Ta (1 at 3.13, 1 at 3.18 and 4 at 3.19 Å)", "W": "8 Ta at 2.74 Å, 4 W at 3.19 Å and 2 Ru at 3.22 Å", "Ru": "8 Ta (4 at 2.72 and 4 at 2.80 Å), 5 Ru (1 at 3.05 and 4 at 3.19 Å) and 1 W at 3.22 Å"}, "lowest_mixture_of_other_formulas": [{"formula": "Ta2WRu", "space_group": "P4/mmm", "share_of_atoms": 0.667, "formation_energy_eV_per_atom": -0.327, "structure_is_from": "OQMD"}, {"formula": "TaRu", "space_group": "P2/m", "share_of_atoms": 0.333, "formation_energy_eV_per_atom": -0.429, "structure_is_from": "our own calculations"}], "energy_above_that_mixture_meV_per_atom": 27}, "notes_on_the_results": {"notes": ["Another structure of this formula, one built by analogy with a form of Ta₃Nb₂W, in space group Imma, lies 18 meV per atom below the crystal. That structure has a formation energy of −0.352 eV per atom and 16.0 Å³ per atom, and is listed with 12 atoms in its primitive cell. On its own mesh of k-points, that structure's gap is zero in r²SCAN.", "The magnetic order is undecided, since the lowest states are too close to rank with confidence. DFT often gives a metal weak moments that the real one lacks, so this one's may not be real."]}, "run_times": {"relaxation_and_ground_state": ["The learned potential PET-MAD, first guess at the structure, which DFT may not use (6 atoms): 17 s on 4 vCPUs (AMD EPYC).", "r²SCAN single point, 18 runs: from 5 s (6 atoms, 324 k-points, light settings) to 80 s (12 atoms, 200 k-points, spin-polarised, light settings) on 4 vCPUs (Intel Xeon), summing to 8.5 min.", "r²SCAN single point (12 atoms, 484 k-points, spin-polarised): 11 s on 16 vCPUs (AMD EPYC).", "r²SCAN relaxation, 2 runs (6 atoms): 8 s (384 k-points, spin-polarised, 5 steps) and 10 s (968 k-points, 4 steps) on 16 vCPUs.", "r²SCAN single point with band energies (6 atoms, 968 k-points, bands at 234 k-points, spin-polarised): 10 s on 16 vCPUs (AMD EPYC).", "r²SCAN single point with density of states (6 atoms, 243 k-points, 1,944-point k-mesh for the density of states, spin-polarised): 17 s on 4 vCPUs (Intel Xeon).", "r²SCAN+SOC single point with density of states (6 atoms, 243 k-points, 1,944-point k-mesh for the density of states): 24 s on 16 vCPUs (Intel Xeon).", "Together these used 53 vCPU-minutes."]}}